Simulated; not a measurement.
{"formula": "C7H9NO3", "space_group": "P2_12_12_1", "property": "Bader charges", "method": {"name": "r²SCAN+rVV10, with Bader's analysis of the density", "program": "our DFT code", "known_error": "In our tests on over 100 crystals, our DFT code's and VASP's mean charges of an element differed by 0.01 e in the median, and by about 0.3 e at most, in perchlorates, where our DFT code's match a calculation with all the electrons."}, "notes": ["Sites are numbered by element in the order of the structure's list, and are given only where an element's atoms differ by 0.05 e or more.", "A Bader charge is not an oxidation state: in a salt it's usually smaller, and in an alloy it also counts how the atoms share the space.", "Our own script averages the atoms' charges, and gives any maximum of the density on a bond between two like atoms of a non-metal or metalloid to those atoms.", "The remaining notes are on the crystal's structure and ground state.", "In a crystal of molecules, the gap in r²SCAN+rVV10 was typically 35 to 45% narrower than by G₀W₀ in our tests."], "structure": {"cell": {"a": 5.399, "b": 9.701, "c": 13.161}, "sites": [["C", "4a", 0.0492, 0.1442, 0.0794], ["C", "4a", 0.0925, 0.998, 0.7164], ["C", "4a", 0.0926, 0.841, 0.7063], ["C", "4a", 0.0915, 0.0142, 0.5216], ["C", "4a", 0.1388, 0.0038, 0.0528], ["C", "4a", 0.1572, 0.2141, 0.171], ["C", "4a", 0.1825, 0.0693, 0.6214], ["H", "4a", 0.0341, 0.4279, 0.9839], ["H", "4a", 0.0102, 0.9423, 0.0087], ["H", "4a", 0.0515, 0.3077, 0.8465], ["H", "4a", 0.0476, 0.7962, 0.7799], ["H", "4a", 0.0184, 0.1983, 0.2312], ["H", "4a", 0.0934, 0.5346, 0.7648], ["H", "4a", 0.1625, 0.3247, 0.1557], ["H", "4a", 0.2054, 0.1803, 0.6238], ["H", "4a", 0.2135, 0.0297, 0.7792], ["O", "4a", 0.1245, 0.6939, 0.4671], ["O", "4a", 0.1326, 0.5912, 0.1144], ["O", "4a", 0.1809, 0.215, 0.4336], ["N", "4a", 0.0457, 0.1141, 0.4415]], "relaxed_in": "r²SCAN+rVV10", "starting_structure": "a measured one from the Crystallography Open Database"}, "values": {"mean_charges_e": {"C": 0.17, "H": 0.07, "O": -0.74, "N": 0.37}, "charges_of_unlike_sites_e": {"C1": 1.05, "C2": 0.04, "C3": 0.01, "C4": 0.21, "C5": -0.08, "C6": -0.03, "C7": -0.01, "H1": 0.18, "H2": 0.12, "H3": 0.03, "H4": 0.03, "H5": 0.07, "H6": 0.03, "H7": 0.06, "H8": 0.11, "H9": 0.01, "O1": -1.21, "O2": -0.51, "O3": -0.5}, "mean_basin_volumes_Å3": {"C": 8.4, "H": 6.1, "O": 16.2, "N": 6.8}}, "ground_state": {"method": "r²SCAN+rVV10", "program": "our DFT code", "energy_above_hull_meV_per_atom": 371, "magnetic_order": "none"}, "notes_on_the_results": {"notes": ["The remaining notes are on the crystal's structure and ground state.", "Its volume ends 6% smaller than in the measured structure from which it began. The calculation leaves out thermal and zero-point expansion."]}, "run_times": {"this_property": ["Our DFT code, r²SCAN+rVV10 single point with Bader charges (80 atoms, 60 k-points): 75 s on 16 vCPUs (Intel Xeon)."]}}